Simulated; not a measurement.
{"formula": "AgCu3O2", "space_group": "R-3m", "property": "point defect", "of": {"defect": "interstitial H"}, "method": {"name": "HSE06 supercell at one k-point, with the atoms held where r²SCAN left them after a search in PBEsol, and corrected for its size", "program": "VASP 6.6.1, with our DFT code for the band gap and the permittivities, and pydefect 0.10.1 for the correction"}, "notes": ["Charges from +1 to −1 were calculated, in a supercell of 54 atoms whose images lie 9.8 Å apart. There, at one mean-value k-point, away from Γ, VASP relaxed eleven defect structures with PBEsol, and then, with r²SCAN, the best at each charge that the defect held. A relaxation stops, often at its first step in the second functional, once it is predicted to gain under 4 meV more in the first or 8 meV in the second, and that gain is counted. One that runs out of steps may have up to 50 meV left. The size correction (after Kumagai and Oba) uses a static permittivity of 7.6 to 10.5 by axis.", "Only its likeliest places were calculated, so a lower one may have been missed. Only the nearest neighbours are listed, so longer bonds may be left out.", "The remaining notes are on the crystal's structure and ground state.", "r²SCAN binds monovalent Cu in oxides too weakly against divalent Cu and the metal, by about 0.1 eV for each Cu atom in our test against measurement. So it makes Cu₂O unstable against CuO and Cu, though the real one is stable.", "r²SCAN puts Cu's and Ag's filled d levels too high, so such a compound's gap is typically 0.8 to 1.5 eV too narrow, and can close."], "caution": "Some of these results are doubtful; see the notes after them.", "values": {"host_band_gap_eV": 1.95, "stable_charges": [1, 0, -1], "transition_levels": [{"charges": "+1/0", "above_valence_band_eV": 1.35, "below_conduction_band_eV": 0.6}, {"charges": "0/-1", "above_valence_band_eV": 1.91, "below_conduction_band_eV": 0.04}]}, "structure": {"cell": {"a": 5.671, "c": 9.123}, "sites": [["Ag", "3a", 0, 0, 0], ["Cu", "9e", 0.5, 0, 0], ["O", "6c", 0, 0, 0.2457]], "relaxed_in": "r²SCAN", "starting_structure": "a calculated one from the Open Quantum Materials Database"}, "ground_state": {"method": "r²SCAN", "program": "our DFT code", "energy_above_hull_meV_per_atom": 77, "magnetic_order": "none"}, "notes_on_the_results": {"notes": ["VASP then ran HSE06 on three of the defect's structures and on the perfect cell, with the atoms held. Those are the states that were stable in r²SCAN or might become so, and the hybrid hasn't tested any other charge. The valence-band top is the perfect cell's highest level, moved by r²SCAN's step from its k-point to the true top, and the gap of 1.9 eV is HSE06's by our DFT code.", "As the Fermi level rises through the gap, the defect's charge goes from +1 to 0, then −1. (+1/0) lies 1.35 eV above the valence-band top and 0.60 eV below the conduction-band bottom. (0/−1) lies 1.91 eV above the valence-band top and 0.04 eV below the conduction-band bottom.", "Counting from the valence-band top, the study from r²SCAN's energies, in the same gap, has (+1/0) at 1.39 eV; (0/−1) at 1.61 eV.", "At a charge of +1, it has 1 O at 1.00 Å. At a charge of 0, with one unpaired electron and 65% of the atoms' spin on one Ag and six Cu, it has 1 O at 1.02 Å. At a charge of −1, it has 1 Cu at 1.53 Å, and one Cu atom has moved 1.0 Å towards it.", "The level (0/−1) lies so near the conduction-band bottom that the charge −1 may not be stable.", "The remaining notes are on the crystal's structure and ground state.", "The crystal's relaxation moved far from the starting structure."], "on_the_method": {"known_error": "This sort of defect wasn't checked systematically, but donors' levels deeper than 0.1 eV were 0.3 eV from measured ones on average, and anion vacancies' 0.5 eV."}}, "run_times": {"this_property": ["Our DFT code, r²SCAN single point (6 atoms, 5×5×5 k-mesh): 5 s on 4 vCPUs (Intel Xeon).", "Our DFT code, HSE06 single point with band energies (6 atoms, 175 k-points, bands at 4 k-points): 43 s on 16 vCPUs (AMD EPYC).", "Our DFT code, r²SCAN single point with band energies (6 atoms, 200 k-points, bands at 4 k-points): 5 s on 4 vCPUs (Intel Xeon).", "Our DFT code, r²SCAN DFPT Γ-point phonons, permittivity and Born charges with their ground state (6 atoms, 7×7×7 k-mesh, further k-points of its own for the field's response): 22 s on 16 vCPUs (AMD EPYC).", "pydefect, finite-size charge corrections, 13 runs: 2 to 3 s each on 4 vCPUs, summing to 28 s.", "Its runs, timed or not, include those on the perfect crystal, and the semilocal search for the defect's structures."]}}